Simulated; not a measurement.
{"material": "AuCu on InGaP₂(001)", "family": "metallic compounds on III–V and II–VI semiconductors", "design": {"semiconductor": "InGaP2", "face": "(001)", "contact": "AuCu"}, "name": "AuCu on InGaP₂(001)", "semiconductor": "InGaP2", "semiconductor_face": "(001)", "contact": "AuCu", "contact_structure": "relaxed from COD 9004223", "contact_space_group": "P4/mmm", "spin": "none, so any magnetic order is left out", "terminating_element": null, "segregated_element": null, "method": "Periodic cells of alternating semiconductor and contact, each with two interfaces and its own orientation of the contact, which takes the strain. The learned potential PET-MAD chose each cell's endings and arrangement. Our DFT code then relaxed all but the semiconductor's middle in r²SCAN (PAW, 480 eV). A barrier joins r²SCAN's Fermi level to the bulk's HSE06 band edges through the electrostatic potential in that middle, with spin–orbit coupling in the valence edge. It and the interface energy are means of the cell's two interfaces. The interface energy is against the bulk semiconductor and the strained contact, whose strain energy is the learned potential's, at the chemical potentials given, and against the pure element for any added atoms. A relaxation has settled once its forces are under 0.12 eV/Å and the next step promises under 0.03 eV, or once they are under 0.35 eV/Å and two steps have gained under 0.03 eV.", "check_against_measurements": {"summary": "This method failed its comparison with measurements on such contacts. Against 47 published barriers of cleanly laid contacts on III–V crystals, nearly all pure metals and two on an antimony-covered face, it was 0.30 eV off (root mean square), and 0.19 eV too low on average. The difference between two contacts on one crystal was 0.22 eV off, which is worse than the 0.17 eV of predicting none, though the difference between two semiconductors under one metal did beat that. These compounds, the ordered alloys and interface energies are unchecked. So these values are this method's, and aren't known to be a real contact's.", "properties": {}}, "notes": ["every interface is clean and at 0 K; the search lets the outer 3 to 4 Å of each crystal mix, which for a reactive metal can take up most or all of the contact, as that may be only 11 Å thick", "the search is short and can miss the lowest arrangement, and the barriers have no image lowering or band bending", "the k-mesh is shifted to leave out the zone's centre, so states at a band's very edge aren't sampled; a negative barrier means that the Fermi level lies in the band, and its size is rough", "VASP supplied the band edges' small steps from the k-mesh to the true extrema, and the spin–orbit shift", "InGaP₂ is an ordered crystal, which stands for the alloy with equal parts"], "electron_barrier_eV": 0.95, "hole_barrier_eV": 0.79, "hse06_band_gap_eV": 1.73, "interface_energy_J_per_m2": 0.64, "values_are": "means over the cells", "cells_without_a_result": 0, "barrier_standard_error_eV": 0.07, "barrier_standard_error_is": "from the 0.14 eV by which such a contact's cells usually scatter", "chemical_potentials_against_the_elements_eV": {"In": -0.56, "Ga": -0.56, "P": -0.28, "Au": -0.06, "Cu": -0.06}, "cells": [{"contact_face": "(001)", "contact_strains_percent": [-2.0, -2.0], "area_angstrom2": 64.1, "formula": "Au40Cu32Ga20In24P40", "electron_barrier_eV": 0.92, "hole_barrier_eV": 0.81, "interface_energy_J_per_m2": 0.44, "k_mesh": [4, 4, 1], "largest_force_eV_per_angstrom": 0.116, "relaxation_settled": true, "thickest_mixed_layer_angstrom": 0.0, "contact_atoms": 72, "contact_atoms_over_3.6_angstrom_from_the_semiconductors": 56, "structure_from_the_learned_potential": {"lattice_angstrom": [[8.004, 0.0, 0.0], [0.0, 8.004, 0.0], [-2.005, 1.963, 47.423]], "species": ["Cu", "Cu", "Cu", "Cu", "Cu", "Cu", "Cu", "Cu", "Au", "Au", "Au", "Au", "Au", "Au", "Au", "Au", "In", "In", "In", "In", "P", "P", "P", "P", "Ga", "Ga", "Ga", "Ga", "P", "P", "P", "P", "In", "In", "In", "In", "P", "P", "P", "P", "Ga", "Ga", "Ga", "Ga", "P", "P", "P", "P", "In", "In", "In", "In", "P", "P", "P", "P", "Ga", "Ga", "Ga", "Ga", "P", "P", "P", "P", "In", "In", "In", "In", "P", "P", "P", "P", "Ga", "Ga", "Ga", "Ga", "P", "P", "P", "P", "In", "In", "In", "In", "P", "P", "P", "P", "Ga", "Ga", "Ga", "Ga", "P", "P", "P", "P", "In", "In", "In", "In", "Au", "Au", "Au", "Au", "Au", "Au", "Au", "Au", "Cu", "Cu", "Cu", "Cu", "Cu", "Cu", "Cu", "Cu", "Au", "Au", "Au", "Au", "Au", "Au", "Au", "Au", "Cu", "Cu", "Cu", "Cu", "Cu", "Cu", "Cu", "Cu", "Au", "Au", "Au", "Au", "Au", "Au", "Au", "Au", "Cu", "Cu", "Cu", "Cu", "Cu", "Cu", "Cu", "Cu", "Au", "Au", "Au", "Au", "Au", "Au", "Au", "Au"], "cartesian_positions_angstrom": [[0.005, 4.013, -18.267], [0.005, 0.015, -18.266], [4.0, 4.017, -18.266], [4.006, 0.01, -18.266], [6.008, 2.014, -18.25], [2.009, 6.014, -18.25], [6.004, 6.017, -18.249], [2.005, 2.016, -18.25], [0.004, 6.016, -16.536], [0.004, 2.014, -16.532], [4.006, 2.014, -16.534], [4.006, 6.016, -16.528], [6.008, 4.015, -16.308], [2.005, 0.013, -16.307], [6.008, 0.013, -16.307], [2.005, 4.015, -16.306], [6.004, 6.017, -14.337], [2.0, 6.018, -14.337], [2.002, 2.015, -14.337], [6.003, 2.016, -14.337], [-0.001, 2.011, -12.742], [-0.001, 6.013, -12.742], [4.001, 6.013, -12.741], [4.001, 2.011, -12.74], [0.002, 0.01, -11.426], [8.006, 4.012, -11.426], [4.005, 4.012, -11.424], [4.005, 8.014, -11.424], [6.007, 4.008, -10.121], [6.006, 8.011, -10.12], [2.003, 0.007, -10.122], [2.003, 4.008, -10.122], [6.001, 2.008, -8.568], [6.001, 6.01, -8.568], [2.0, 6.01, -8.569], [2.0, 2.008, -8.569], [8.003, 6.004, -7.019], [-0.001, 2.002, -7.019], [4.0, 6.004, -7.018], [4.0, 2.002, -7.017], [0.0, 0.0, -5.714], [0.0, 4.002, -5.714], [4.002, 8.004, -5.714], [4.002, 4.002, -5.714], [6.003, 0.0, -4.406], [6.003, 4.002, -4.406], [2.001, 8.004, -4.406], [2.001, 4.002, -4.406], [6.003, 6.003, -2.857], [6.003, 2.001, -2.857], [2.001, 6.003, -2.857], [2.001, 2.001, -2.857], [8.004, 6.003, -1.308], [0.0, 2.001, -1.308], [4.002, 6.003, -1.308], [4.002, 2.001, -1.308], [0.0, 0.0, 0.0], [0.0, 4.002, 0.0], [4.002, 8.004, 0.0], [4.002, 4.002, 0.0], [6.003, 0.0, 1.308], [6.003, 4.002, 1.308], [2.001, 8.004, 1.308], [2.001, 4.002, 1.308], [6.003, 6.003, 2.857], [6.003, 2.001, 2.857], [2.001, 6.003, 2.857], [2.001, 2.001, 2.857], [8.004, 6.003, 4.406], [0.0, 2.001, 4.406], [4.002, 6.003, 4.406], [4.002, 2.001, 4.406], [0.0, 0.0, 5.714], [0.0, 4.002, 5.714], [4.002, 8.004, 5.714], [4.002, 4.002, 5.714], [6.004, -0.006, 7.017], [6.004, 3.996, 7.018], [2.002, 7.998, 7.018], [2.002, 3.996, 7.018], [1.998, 5.998, 8.569], [1.998, 1.996, 8.569], [6.0, 1.996, 8.568], [6.0, 5.998, 8.568], [4.0, 5.992, 10.121], [4.0, 1.991, 10.121], [8.001, 1.991, 10.121], [8.0, 5.992, 10.121], [4.001, 7.994, 11.425], [4.0, 3.992, 11.425], [-0.0, 3.992, 11.425], [-0.001, 7.994, 11.425], [2.0, 7.986, 12.742], [6.002, 3.984, 12.741], [2.0, 3.984, 12.742], [6.002, 7.986, 12.741], [1.997, 5.985, 14.34], [5.998, 5.984, 14.34], [5.999, 1.983, 14.34], [1.997, 1.982, 14.34], [8.0, 5.975, 16.312], [3.998, 5.975, 16.312], [3.998, 1.973, 16.312], [8.0, 1.973, 16.313], [1.997, 3.974, 16.529], [5.999, 7.976, 16.53], [5.999, 3.974, 16.534], [1.997, 7.976, 16.534], [1.997, 5.974, 18.25], [5.999, 5.977, 18.25], [1.997, 1.976, 18.25], [5.998, 1.972, 18.25], [4.0, 7.979, 18.268], [-0.002, 3.978, 18.268], [3.996, 3.978, 18.268], [7.999, 7.978, 18.268], [4.0, 1.976, 20.068], [1.999, 7.979, 20.077], [4.0, 5.978, 20.068], [1.999, 3.977, 20.08], [8.002, 1.976, 20.067], [6.001, 7.979, 20.08], [8.002, 5.978, 20.069], [6.001, 3.977, 20.077], [1.999, 1.975, 21.894], [8.003, 7.979, 21.895], [1.999, 5.979, 21.894], [8.001, 3.977, 21.895], [6.001, 1.977, 21.894], [3.999, 7.979, 21.895], [6.001, 5.977, 21.894], [4.001, 3.977, 21.895], [4.001, 1.976, 23.712], [2.0, 7.979, 23.714], [4.001, 5.978, 23.712], [2.0, 3.977, 23.712], [8.003, 1.976, 23.712], [6.002, 7.979, 23.712], [8.003, 5.978, 23.713], [6.002, 3.977, 23.713], [2.0, 1.977, 25.53], [8.002, 7.98, 25.531], [2.001, 5.978, 25.529], [8.004, 3.976, 25.531], [6.002, 1.976, 25.53], [4.003, 7.979, 25.531], [6.001, 5.979, 25.53], [4.001, 3.978, 25.531], [4.003, 1.976, 27.356], [2.002, 7.979, 27.343], [4.002, 5.978, 27.358], [2.002, 3.977, 27.347], [8.005, 1.976, 27.357], [6.003, 7.98, 27.348], [8.004, 5.978, 27.353], [6.003, 3.977, 27.345]]}, "structure_relaxed_in_r2scan": {"lattice_angstrom": [[8.004, 0.0, 0.0], [0.0, 8.004, 0.0], [-2.005, 1.963, 47.423]], "species": ["Cu", "Cu", "Cu", "Cu", "Cu", "Cu", "Cu", "Cu", "Au", "Au", "Au", "Au", "Au", "Au", "Au", "Au", "In", "In", "In", "In", "P", "P", "P", "P", "Ga", "Ga", "Ga", "Ga", "P", "P", "P", "P", "In", "In", "In", "In", "P", "P", "P", "P", "Ga", "Ga", "Ga", "Ga", "P", "P", "P", "P", "In", "In", "In", "In", "P", "P", "P", "P", "Ga", "Ga", "Ga", "Ga", "P", "P", "P", "P", "In", "In", "In", "In", "P", "P", "P", "P", "Ga", "Ga", "Ga", "Ga", "P", "P", "P", "P", "In", "In", "In", "In", "P", "P", "P", "P", "Ga", "Ga", "Ga", "Ga", "P", "P", "P", "P", "In", "In", "In", "In", "Au", "Au", "Au", "Au", "Au", "Au", "Au", "Au", "Cu", "Cu", "Cu", "Cu", "Cu", "Cu", "Cu", "Cu", "Au", "Au", "Au", "Au", "Au", "Au", "Au", "Au", "Cu", "Cu", "Cu", "Cu", "Cu", "Cu", "Cu", "Cu", "Au", "Au", "Au", "Au", "Au", "Au", "Au", "Au", "Cu", "Cu", "Cu", "Cu", "Cu", "Cu", "Cu", "Cu", "Au", "Au", "Au", "Au", "Au", "Au", "Au", "Au"], "cartesian_positions_angstrom": [[0.005, 4.013, -18.267], [0.005, 0.015, -18.266], [4.0, 4.017, -18.266], [4.006, 0.01, -18.266], [6.008, 2.014, -18.25], [2.009, 6.014, -18.25], [6.004, 6.017, -18.249], [2.005, 2.016, -18.25], [0.004, 6.016, -16.536], [0.004, 2.014, -16.532], [4.006, 2.014, -16.534], [4.006, 6.016, -16.528], [6.008, 4.015, -16.308], [2.005, 0.013, -16.307], [6.008, 0.013, -16.307], [2.005, 4.015, -16.306], [6.004, 6.017, -14.337], [2.0, 6.018, -14.337], [2.002, 2.015, -14.337], [6.003, 2.016, -14.337], [-0.001, 2.011, -12.742], [-0.001, 6.013, -12.742], [4.001, 6.013, -12.741], [4.001, 2.011, -12.74], [0.002, 0.01, -11.426], [8.006, 4.012, -11.426], [4.005, 4.012, -11.424], [4.005, 8.014, -11.424], [6.007, 4.008, -10.121], [6.006, 8.011, -10.12], [2.003, 0.007, -10.122], [2.003, 4.008, -10.122], [6.001, 2.008, -8.568], [6.001, 6.01, -8.568], [2.0, 6.01, -8.569], [2.0, 2.008, -8.569], [8.003, 6.004, -7.019], [-0.001, 2.002, -7.019], [4.0, 6.004, -7.018], [4.0, 2.002, -7.017], [0.0, 0.0, -5.714], [0.0, 4.002, -5.714], [4.002, 8.004, -5.714], [4.002, 4.002, -5.714], [6.003, 0.0, -4.406], [6.003, 4.002, -4.406], [2.001, 8.004, -4.406], [2.001, 4.002, -4.406], [6.003, 6.003, -2.857], [6.003, 2.001, -2.857], [2.001, 6.003, -2.857], [2.001, 2.001, -2.857], [8.004, 6.003, -1.308], [0.0, 2.001, -1.308], [4.002, 6.003, -1.308], [4.002, 2.001, -1.308], [0.0, 0.0, 0.0], [0.0, 4.002, 0.0], [4.002, 8.004, 0.0], [4.002, 4.002, 0.0], [6.003, 0.0, 1.308], [6.003, 4.002, 1.308], [2.001, 8.004, 1.308], [2.001, 4.002, 1.308], [6.003, 6.003, 2.857], [6.003, 2.001, 2.857], [2.001, 6.003, 2.857], [2.001, 2.001, 2.857], [8.004, 6.003, 4.406], [0.0, 2.001, 4.406], [4.002, 6.003, 4.406], [4.002, 2.001, 4.406], [0.0, 0.0, 5.714], [0.0, 4.002, 5.714], [4.002, 8.004, 5.714], [4.002, 4.002, 5.714], [6.004, -0.006, 7.017], [6.004, 3.996, 7.018], [2.002, 7.998, 7.018], [2.002, 3.996, 7.018], [1.998, 5.998, 8.569], [1.998, 1.996, 8.569], [6.0, 1.996, 8.568], [6.0, 5.998, 8.568], [4.0, 5.992, 10.121], [4.0, 1.991, 10.121], [8.001, 1.991, 10.121], [8.0, 5.992, 10.121], [4.001, 7.994, 11.425], [4.0, 3.992, 11.425], [-0.0, 3.992, 11.425], [-0.001, 7.994, 11.425], [2.0, 7.986, 12.742], [6.002, 3.984, 12.741], [2.0, 3.984, 12.742], [6.002, 7.986, 12.741], [1.997, 5.985, 14.34], [5.998, 5.984, 14.34], [5.999, 1.983, 14.34], [1.997, 1.982, 14.34], [8.0, 5.975, 16.312], [3.998, 5.975, 16.312], [3.998, 1.973, 16.312], [8.0, 1.973, 16.313], [1.997, 3.974, 16.529], [5.999, 7.976, 16.53], [5.999, 3.974, 16.534], [1.997, 7.976, 16.534], [1.997, 5.974, 18.25], [5.999, 5.977, 18.25], [1.997, 1.976, 18.25], [5.998, 1.972, 18.25], [4.0, 7.979, 18.268], [-0.002, 3.978, 18.268], [3.996, 3.978, 18.268], [7.999, 7.978, 18.268], [4.0, 1.976, 20.068], [1.999, 7.979, 20.077], [4.0, 5.978, 20.068], [1.999, 3.977, 20.08], [8.002, 1.976, 20.067], [6.001, 7.979, 20.08], [8.002, 5.978, 20.069], [6.001, 3.977, 20.077], [1.999, 1.975, 21.894], [8.003, 7.979, 21.895], [1.999, 5.979, 21.894], [8.001, 3.977, 21.895], [6.001, 1.977, 21.894], [3.999, 7.979, 21.895], [6.001, 5.977, 21.894], [4.001, 3.977, 21.895], [4.001, 1.976, 23.712], [2.0, 7.979, 23.714], [4.001, 5.978, 23.712], [2.0, 3.977, 23.712], [8.003, 1.976, 23.712], [6.002, 7.979, 23.712], [8.003, 5.978, 23.713], [6.002, 3.977, 23.713], [2.0, 1.977, 25.53], [8.002, 7.98, 25.531], [2.001, 5.978, 25.529], [8.004, 3.976, 25.531], [6.002, 1.976, 25.53], [4.003, 7.979, 25.531], [6.001, 5.979, 25.53], [4.001, 3.978, 25.531], [4.003, 1.976, 27.356], [2.002, 7.979, 27.343], [4.002, 5.978, 27.358], [2.002, 3.977, 27.347], [8.005, 1.976, 27.357], [6.003, 7.98, 27.348], [8.004, 5.978, 27.353], [6.003, 3.977, 27.345]]}}, {"contact_face": "(001)", "contact_strains_percent": [-2.0, -2.0], "area_angstrom2": 80.1, "formula": "Au51Cu40Ga25In29P50", "electron_barrier_eV": 1.01, "hole_barrier_eV": 0.73, "interface_energy_J_per_m2": 0.67, "k_mesh": [4, 4, 1], "largest_force_eV_per_angstrom": 0.053, "relaxation_settled": true, "thickest_mixed_layer_angstrom": 0.2, "contact_atoms": 91, "contact_atoms_over_3.6_angstrom_from_the_semiconductors": 70, "structure_from_the_learned_potential": {"lattice_angstrom": [[4.002, 8.004, 0.0], [-8.004, 4.002, 0.0], [-3.238, 1.755, 47.559]], "species": ["Cu", "Cu", "Cu", "Cu", "Cu", "Cu", "Cu", "Cu", "Cu", "Cu", "Au", "Au", "Au", "Au", "Au", "Au", "Au", "Au", "Au", "Au", "In", "In", "In", "In", "In", "P", "P", "P", "P", "P", "Ga", "Ga", "Ga", "Ga", "Ga", "P", "P", "P", "P", "P", "In", "In", "In", "In", "In", "P", "P", "P", "P", "P", "Ga", "Ga", "Ga", "Ga", "Ga", "P", "P", "P", "P", "P", "In", "In", "In", "In", "In", "P", "P", "P", "P", "P", "Ga", "Ga", "Ga", "Ga", "Ga", "P", "P", "P", "P", "P", "In", "In", "In", "In", "In", "P", "P", "P", "P", "P", "Ga", "Ga", "Ga", "Ga", "Ga", "P", "P", "P", "P", "P", "In", "In", "In", "In", "In", "P", "P", "P", "P", "P", "Ga", "Ga", "Ga", "Ga", "Ga", "P", "P", "P", "P", "P", "Au", "In", "In", "In", "In", "Au", "Au", "Au", "Au", "Au", "Au", "Au", "Au", "Au", "Au", "Cu", "Cu", "Cu", "Cu", "Cu", "Cu", "Cu", "Cu", "Cu", "Cu", "Au", "Au", "Au", "Au", "Au", "Au", "Au", "Au", "Au", "Au", "Cu", "Cu", "Cu", "Cu", "Cu", "Cu", "Cu", "Cu", "Cu", "Cu", "Au", "Au", "Au", "Au", "Au", "Au", "Au", "Au", "Au", "Au", "Cu", "Cu", "Cu", "Cu", "Cu", "Cu", "Cu", "Cu", "Cu", "Cu", "Au", "Au", "Au", "Au", "Au", "Au", "Au", "Au", "Au", "Au"], "cartesian_positions_angstrom": [[-0.238, 0.49, -18.403], [0.314, 3.516, -18.402], [-5.302, 4.136, -18.404], [-2.62, 3.86, -18.404], [-1.75, 9.367, -18.341], [-2.172, 6.643, -18.341], [0.983, 8.927, -18.341], [-4.905, 7.09, -18.341], [0.724, 6.223, -18.272], [-4.651, 9.781, -18.272], [-1.335, 2.276, -16.791], [-6.584, 5.73, -16.794], [-2.981, 11.009, -16.613], [-0.948, 5.005, -16.603], [-3.787, 5.383, -16.547], [-4.14, 2.621, -16.532], [-0.566, 7.825, -16.423], [-3.358, 8.186, -16.41], [2.232, 7.501, -16.359], [1.844, 4.514, -16.36], [-2.031, 6.305, -14.408], [-1.958, 9.721, -14.398], [-2.023, 1.488, -14.308], [-5.998, 6.554, -14.295], [2.001, 6.015, -14.124], [-0.008, 2.012, -12.798], [-4.0, 6.068, -12.784], [-0.0, 9.956, -12.77], [-3.915, 10.005, -12.72], [-0.087, 6.023, -12.718], [-4.0, 4.016, -11.499], [-7.933, 4.03, -11.446], [-0.068, 3.995, -11.443], [-3.982, 8.02, -11.39], [-0.012, 8.003, -11.382], [1.973, 4.01, -10.152], [2.037, 8.005, -10.148], [-5.962, 4.016, -10.131], [-2.039, 4.001, -10.129], [-1.999, 8.008, -10.074], [2.001, 6.007, -8.586], [-2.006, 1.992, -8.579], [-6.001, 6.025, -8.58], [-1.997, 10.028, -8.558], [-2.007, 5.993, -8.555], [0.005, 10.006, -7.015], [-4.012, 6.004, -7.014], [-4.008, 10.008, -7.022], [-0.002, 2.002, -7.028], [0.005, 6.001, -7.022], [-4.002, 4.002, -5.714], [-4.002, 8.004, -5.714], [0.0, 0.0, -5.714], [0.0, 4.002, -5.714], [0.0, 8.004, -5.714], [-6.003, 4.002, -4.406], [2.001, 4.002, -4.406], [2.001, 8.004, -4.406], [-2.001, 4.002, -4.406], [-2.001, 8.004, -4.406], [-2.001, 10.005, -2.857], [-6.003, 6.003, -2.857], [2.001, 6.003, -2.857], [-2.001, 2.001, -2.857], [-2.001, 6.003, -2.857], [0.0, 10.005, -1.308], [-4.002, 6.003, -1.308], [-4.002, 10.005, -1.308], [0.0, 2.001, -1.308], [0.0, 6.003, -1.308], [-4.002, 4.002, 0.0], [-4.002, 8.004, 0.0], [0.0, 0.0, 0.0], [0.0, 4.002, 0.0], [0.0, 8.004, 0.0], [-6.003, 4.002, 1.308], [2.001, 4.002, 1.308], [2.001, 8.004, 1.308], [-2.001, 4.002, 1.308], [-2.001, 8.004, 1.308], [-2.001, 10.005, 2.857], [-6.003, 6.003, 2.857], [2.001, 6.003, 2.857], [-2.001, 2.001, 2.857], [-2.001, 6.003, 2.857], [0.0, 10.005, 4.406], [-4.002, 6.003, 4.406], [-4.002, 10.005, 4.406], [0.0, 2.001, 4.406], [0.0, 6.003, 4.406], [-4.002, 4.002, 5.714], [-4.002, 8.004, 5.714], [0.0, 0.0, 5.714], [0.0, 4.002, 5.714], [0.0, 8.004, 5.714], [-6.004, 3.997, 7.023], [2.001, 3.995, 7.017], [2.001, 8.002, 7.015], [-1.999, 3.999, 7.015], [-2.0, 8.005, 7.019], [1.996, 5.999, 8.564], [-2.004, 2.0, 8.566], [-1.992, 6.002, 8.565], [-6.015, 6.001, 8.577], [-2.0, 10.002, 8.582], [-3.996, 5.98, 10.104], [-4.015, 10.02, 10.119], [0.007, 9.973, 10.129], [-0.015, 2.024, 10.13], [0.004, 5.998, 10.127], [-4.002, 7.993, 11.381], [-3.964, 3.973, 11.415], [-0.048, 0.027, 11.429], [0.042, 7.974, 11.461], [-0.031, 4.023, 11.463], [-6.002, 4.002, 12.686], [-2.001, 8.013, 12.706], [-5.996, 7.937, 12.721], [-2.022, 3.961, 12.806], [2.015, 8.048, 12.83], [-1.995, 2.018, 14.141], [2.374, 5.96, 14.196], [-2.402, 6.01, 14.225], [-2.067, 10.039, 14.254], [-5.943, 5.925, 14.33], [-3.836, 9.575, 16.301], [-4.155, 6.73, 16.314], [-1.81, 3.576, 16.414], [-4.599, 3.919, 16.421], [-7.397, 4.387, 16.433], [0.97, 3.175, 16.536], [1.822, 8.702, 16.519], [-0.947, 9.143, 16.566], [-1.35, 6.379, 16.682], [1.362, 5.926, 16.7], [-2.243, 10.765, 18.251], [-5.29, 8.286, 18.261], [-5.757, 5.548, 18.253], [-2.694, 8.011, 18.264], [-3.354, 2.388, 18.28], [-0.626, 1.957, 18.282], [-3.042, 5.112, 18.284], [3.085, 7.163, 18.298], [-0.259, 4.662, 18.349], [0.237, 7.618, 18.374], [1.021, 3.14, 20.095], [-7.386, 4.369, 20.106], [-3.798, 9.564, 20.119], [-4.188, 6.736, 20.112], [-1.805, 3.546, 20.16], [1.82, 8.76, 20.136], [1.415, 5.936, 20.073], [-4.608, 3.941, 20.105], [-1.006, 9.172, 20.093], [-1.403, 6.361, 20.083], [-0.575, 1.954, 21.941], [3.004, 7.153, 21.927], [-5.4, 8.353, 21.925], [-5.795, 5.554, 21.938], [-3.416, 2.345, 21.937], [0.199, 7.546, 21.913], [-0.181, 4.762, 21.92], [-2.199, 10.762, 21.936], [-2.592, 7.954, 21.923], [-2.998, 5.158, 21.933], [1.006, 3.156, 23.758], [-7.396, 4.356, 23.759], [-3.796, 9.557, 23.741], [-4.196, 6.754, 23.747], [-1.796, 3.555, 23.743], [1.807, 8.759, 23.742], [1.404, 5.956, 23.74], [-4.594, 3.953, 23.755], [-0.994, 9.153, 23.747], [-1.396, 6.353, 23.742], [-0.61, 1.958, 25.571], [3.004, 7.151, 25.556], [-5.396, 8.365, 25.558], [-5.786, 5.555, 25.571], [-3.39, 2.362, 25.58], [0.214, 7.561, 25.553], [-0.209, 4.76, 25.563], [-2.184, 10.752, 25.563], [-2.606, 7.952, 25.554], [-3.0, 5.146, 25.58], [0.999, 3.176, 27.359], [-7.393, 4.335, 27.355], [-3.802, 9.543, 27.388], [-4.197, 6.777, 27.395], [-1.793, 3.549, 27.429], [1.804, 8.738, 27.396], [1.41, 5.973, 27.388], [-4.598, 3.961, 27.424], [-1.011, 9.146, 27.364], [-1.382, 6.369, 27.362]]}, "structure_relaxed_in_r2scan": {"lattice_angstrom": [[4.002, 8.004, 0.0], [-8.004, 4.002, 0.0], [-3.249, 1.73, 47.585]], "species": ["Cu", "Cu", "Cu", "Cu", "Cu", "Cu", "Cu", "Cu", "Cu", "Cu", "Au", "Au", "Au", "Au", "Au", "Au", "Au", "Au", "Au", "Au", "In", "In", "In", "In", "In", "P", "P", "P", "P", "P", "Ga", "Ga", "Ga", "Ga", "Ga", "P", "P", "P", "P", "P", "In", "In", "In", "In", "In", "P", "P", "P", "P", "P", "Ga", "Ga", "Ga", "Ga", "Ga", "P", "P", "P", "P", "P", "In", "In", "In", "In", "In", "P", "P", "P", "P", "P", "Ga", "Ga", "Ga", "Ga", "Ga", "P", "P", "P", "P", "P", "In", "In", "In", "In", "In", "P", "P", "P", "P", "P", "Ga", "Ga", "Ga", "Ga", "Ga", "P", "P", "P", "P", "P", "In", "In", "In", "In", "In", "P", "P", "P", "P", "P", "Ga", "Ga", "Ga", "Ga", "Ga", "P", "P", "P", "P", "P", "Au", "In", "In", "In", "In", "Au", "Au", "Au", "Au", "Au", "Au", "Au", "Au", "Au", "Au", "Cu", "Cu", "Cu", "Cu", "Cu", "Cu", "Cu", "Cu", "Cu", "Cu", "Au", "Au", "Au", "Au", "Au", "Au", "Au", "Au", "Au", "Au", "Cu", "Cu", "Cu", "Cu", "Cu", "Cu", "Cu", "Cu", "Cu", "Cu", "Au", "Au", "Au", "Au", "Au", "Au", "Au", "Au", "Au", "Au", "Cu", "Cu", "Cu", "Cu", "Cu", "Cu", "Cu", "Cu", "Cu", "Cu", "Au", "Au", "Au", "Au", "Au", "Au", "Au", "Au", "Au", "Au"], "cartesian_positions_angstrom": [[-0.23, 0.493, -18.414], [0.307, 3.529, -18.414], [-5.292, 4.15, -18.424], [-2.614, 3.858, -18.429], [-1.73, 9.378, -18.374], [-2.176, 6.651, -18.378], [0.983, 8.93, -18.368], [-4.897, 7.1, -18.368], [0.724, 6.229, -18.292], [-4.639, 9.795, -18.288], [-1.341, 2.279, -16.778], [-6.575, 5.738, -16.782], [-2.956, 11.011, -16.62], [-0.962, 5.013, -16.611], [-3.783, 5.393, -16.558], [-4.13, 2.618, -16.534], [-0.571, 7.819, -16.448], [-3.345, 8.196, -16.444], [2.236, 7.488, -16.388], [1.839, 4.522, -16.373], [-2.033, 6.301, -14.395], [-1.969, 9.721, -14.389], [-2.013, 1.416, -14.301], [-6.002, 6.6, -14.279], [2.007, 6.038, -14.117], [-0.008, 2.001, -12.782], [-4.001, 6.053, -12.773], [0.001, 9.954, -12.774], [-3.911, 10.001, -12.695], [-0.088, 6.006, -12.706], [-4.003, 4.004, -11.49], [-7.933, 4.026, -11.435], [-0.074, 3.98, -11.438], [-3.982, 8.012, -11.386], [-0.017, 7.994, -11.388], [1.97, 4.005, -10.149], [2.031, 8.003, -10.148], [-5.961, 4.012, -10.121], [-2.043, 3.995, -10.121], [-1.999, 8.003, -10.07], [2.001, 6.004, -8.59], [-2.007, 1.986, -8.579], [-5.997, 6.021, -8.58], [-1.997, 10.022, -8.557], [-2.004, 5.987, -8.555], [0.004, 10.004, -7.014], [-4.007, 6.004, -7.014], [-4.009, 10.008, -7.023], [0.0, 2.001, -7.029], [0.008, 6.0, -7.022], [-4.002, 4.002, -5.714], [-4.002, 8.004, -5.714], [0.0, 0.0, -5.714], [0.0, 4.002, -5.714], [0.0, 8.004, -5.714], [-6.003, 4.002, -4.406], [2.001, 4.002, -4.406], [2.001, 8.004, -4.406], [-2.001, 4.002, -4.406], [-2.001, 8.004, -4.406], [-2.001, 10.005, -2.857], [-6.003, 6.003, -2.857], [2.001, 6.003, -2.857], [-2.001, 2.001, -2.857], [-2.001, 6.003, -2.857], [0.0, 10.005, -1.308], [-4.002, 6.003, -1.308], [-4.002, 10.005, -1.308], [0.0, 2.001, -1.308], [0.0, 6.003, -1.308], [-4.002, 4.002, 0.0], [-4.002, 8.004, 0.0], [0.0, 0.0, 0.0], [0.0, 4.002, 0.0], [0.0, 8.004, 0.0], [-6.003, 4.002, 1.308], [2.001, 4.002, 1.308], [2.001, 8.004, 1.308], [-2.001, 4.002, 1.308], [-2.001, 8.004, 1.308], [-2.001, 10.005, 2.857], [-6.003, 6.003, 2.857], [2.001, 6.003, 2.857], [-2.001, 2.001, 2.857], [-2.001, 6.003, 2.857], [0.0, 10.005, 4.406], [-4.002, 6.003, 4.406], [-4.002, 10.005, 4.406], [0.0, 2.001, 4.406], [0.0, 6.003, 4.406], [-4.002, 4.002, 5.714], [-4.002, 8.004, 5.714], [0.0, 0.0, 5.714], [0.0, 4.002, 5.714], [0.0, 8.004, 5.714], [-6.003, 4.001, 7.026], [2.002, 3.998, 7.019], [2.001, 8.005, 7.016], [-1.998, 4.006, 7.016], [-2.0, 8.01, 7.02], [2.002, 6.002, 8.565], [-2.0, 2.005, 8.566], [-1.988, 6.008, 8.566], [-6.01, 6.004, 8.579], [-1.995, 10.005, 8.584], [-3.99, 5.989, 10.104], [-4.01, 10.034, 10.118], [0.014, 9.986, 10.128], [-0.011, 2.035, 10.128], [0.01, 6.012, 10.122], [-3.998, 8.006, 11.374], [-3.96, 3.984, 11.417], [-0.042, 0.042, 11.43], [0.052, 7.989, 11.456], [-0.03, 4.037, 11.451], [-5.996, 4.028, 12.688], [-1.992, 8.043, 12.689], [-5.996, 7.964, 12.701], [-2.017, 3.996, 12.791], [2.025, 8.059, 12.819], [-1.992, 2.041, 14.111], [2.408, 5.976, 14.195], [-2.414, 6.044, 14.206], [-2.098, 10.06, 14.25], [-5.951, 5.965, 14.312], [-3.838, 9.574, 16.325], [-4.153, 6.698, 16.32], [-1.805, 3.572, 16.406], [-4.602, 3.896, 16.424], [-7.404, 4.393, 16.437], [0.971, 3.158, 16.542], [1.811, 8.695, 16.477], [-0.953, 9.136, 16.55], [-1.355, 6.366, 16.674], [1.357, 5.917, 16.682], [-2.253, 10.77, 18.268], [-5.288, 8.274, 18.266], [-5.746, 5.536, 18.271], [-2.693, 8.01, 18.271], [-3.343, 2.374, 18.287], [-0.647, 1.941, 18.291], [-3.037, 5.089, 18.304], [3.067, 7.172, 18.309], [-0.254, 4.649, 18.358], [0.234, 7.615, 18.373], [1.018, 3.132, 20.099], [-7.391, 4.365, 20.122], [-3.802, 9.562, 20.136], [-4.185, 6.733, 20.129], [-1.811, 3.533, 20.185], [1.813, 8.75, 20.165], [1.413, 5.927, 20.087], [-4.605, 3.933, 20.125], [-1.009, 9.166, 20.098], [-1.406, 6.353, 20.088], [-0.567, 1.947, 21.962], [3.007, 7.144, 21.937], [-5.412, 8.335, 21.924], [-5.797, 5.544, 21.948], [-3.42, 2.337, 21.961], [0.198, 7.54, 21.924], [-0.189, 4.755, 21.932], [-2.199, 10.759, 21.944], [-2.59, 7.948, 21.925], [-3.002, 5.158, 21.952], [1.006, 3.152, 23.762], [-7.398, 4.346, 23.769], [-3.799, 9.545, 23.738], [-4.196, 6.75, 23.754], [-1.8, 3.546, 23.756], [1.802, 8.749, 23.749], [1.403, 5.953, 23.736], [-4.595, 3.942, 23.769], [-1.002, 9.142, 23.752], [-1.401, 6.346, 23.75], [-0.622, 1.949, 25.571], [3.002, 7.145, 25.553], [-5.402, 8.358, 25.552], [-5.779, 5.546, 25.568], [-3.393, 2.35, 25.591], [0.207, 7.557, 25.555], [-0.215, 4.744, 25.565], [-2.188, 10.742, 25.568], [-2.605, 7.939, 25.557], [-2.998, 5.131, 25.588], [0.993, 3.16, 27.35], [-7.395, 4.325, 27.346], [-3.808, 9.53, 27.372], [-4.203, 6.77, 27.389], [-1.801, 3.541, 27.44], [1.802, 8.722, 27.399], [1.402, 5.961, 27.373], [-4.603, 3.945, 27.425], [-1.015, 9.132, 27.366], [-1.387, 6.357, 27.368]]}}, {"contact_face": "(100)", "contact_strains_percent": [1.5, -2.0], "area_angstrom2": 80.1, "formula": "Au40Cu32Ga25In30P50", "electron_barrier_eV": 0.94, "hole_barrier_eV": 0.79, "interface_energy_J_per_m2": 0.68, "k_mesh": [6, 2, 1], "largest_force_eV_per_angstrom": 0.023, "relaxation_settled": true, "thickest_mixed_layer_angstrom": 0.0, "contact_atoms": 72, "contact_atoms_over_3.6_angstrom_from_the_semiconductors": 50, "structure_from_the_learned_potential": {"lattice_angstrom": [[4.002, 4.002, 0.0], [-12.006, 8.004, 0.0], [-2.522, 2.484, 44.42]], "species": ["Au", "Au", "Au", "Au", "Au", "Au", "Au", "Au", "Cu", "Cu", "Cu", "Cu", "Cu", "Cu", "Cu", "Cu", "Au", "Au", "Au", "Au", "Au", "Au", "Au", "Au", "In", "In", "In", "In", "In", "P", "P", "P", "P", "P", "Ga", "Ga", "Ga", "Ga", "Ga", "P", "P", "P", "P", "P", "In", "In", "In", "In", "In", "P", "P", "P", "P", "P", "Ga", "Ga", "Ga", "Ga", "Ga", "P", "P", "P", "P", "P", "In", "In", "In", "In", "In", "P", "P", "P", "P", "P", "Ga", "Ga", "Ga", "Ga", "Ga", "P", "P", "P", "P", "P", "In", "In", "In", "In", "In", "P", "P", "P", "P", "P", "Ga", "Ga", "Ga", "Ga", "Ga", "P", "P", "P", "P", "P", "In", "In", "In", "In", "In", "P", "P", "P", "P", "P", "Ga", "Ga", "Ga", "Ga", "Ga", "P", "P", "P", "P", "P", "In", "In", "In", "In", "In", "Au", "Au", "Au", "Au", "Au", "Au", "Au", "Au", "Cu", "Cu", "Cu", "Cu", "Cu", "Cu", "Cu", "Cu", "Au", "Au", "Au", "Au", "Au", "Au", "Au", "Au", "Cu", "Cu", "Cu", "Cu", "Cu", "Cu", "Cu", "Cu", "Au", "Au", "Au", "Au", "Au", "Au", "Au", "Au", "Cu", "Cu", "Cu", "Cu", "Cu", "Cu", "Cu", "Cu"], "cartesian_positions_angstrom": [[-3.739, 5.763, -19.356], [-8.27, 6.285, -19.356], [-1.757, 7.789, -19.345], [-6.246, 8.258, -19.351], [0.798, 5.226, -19.266], [-8.76, 10.78, -19.259], [-1.256, 3.291, -19.223], [-10.708, 8.715, -19.225], [-4.004, 8.023, -17.942], [-6.006, 6.023, -17.919], [-3.566, 3.501, -17.859], [-8.42, 8.523, -17.834], [-1.476, 5.629, -17.846], [-6.51, 10.398, -17.824], [-0.902, 1.097, -17.76], [0.938, 2.907, -17.756], [-3.798, 5.797, -16.471], [-8.2, 6.231, -16.453], [0.847, 5.203, -16.425], [-8.828, 10.826, -16.404], [-1.821, 7.854, -16.326], [-6.167, 8.172, -16.308], [-10.62, 8.516, -16.284], [-1.365, 3.514, -16.298], [-6.0, 6.006, -14.485], [-6.136, 10.273, -14.471], [-1.871, 5.762, -14.48], [-1.976, 2.042, -14.155], [1.968, 2.004, -14.146], [-8.04, 6.035, -12.874], [-3.966, 5.985, -12.874], [-7.972, 10.034, -12.701], [-0.038, 5.992, -12.706], [-0.006, 2.011, -12.604], [-4.0, 8.012, -11.556], [-7.955, 7.965, -11.464], [-4.046, 4.056, -11.464], [-7.983, 11.988, -11.339], [-0.019, 4.041, -11.341], [-2.037, 8.027, -10.169], [-5.963, 7.992, -10.169], [-9.951, 7.997, -10.112], [-2.051, 4.019, -10.112], [2.002, 4.008, -10.072], [-6.004, 6.009, -8.591], [-2.023, 6.042, -8.586], [-5.984, 9.978, -8.586], [-2.014, 2.027, -8.548], [-9.995, 9.99, -8.549], [-7.997, 6.002, -7.022], [-0.023, 6.006, -7.021], [-4.012, 6.005, -7.021], [-7.984, 10.003, -7.021], [-0.002, 2.002, -7.016], [-8.004, 8.004, -5.714], [-4.002, 4.002, -5.714], [-4.002, 8.004, -5.714], [0.0, 0.0, -5.714], [0.0, 4.002, -5.714], [-10.005, 8.004, -4.406], [-2.001, 8.004, -4.406], [-6.003, 8.004, -4.406], [2.001, 4.002, -4.406], [-2.001, 4.002, -4.406], [-6.003, 10.005, -2.857], [-2.001, 6.003, -2.857], [-6.003, 6.003, -2.857], [2.001, 2.001, -2.857], [-2.001, 2.001, -2.857], [-8.004, 6.003, -1.308], [0.0, 6.003, -1.308], [-4.002, 6.003, -1.308], [-8.004, 10.005, -1.308], [0.0, 2.001, -1.308], [-8.004, 8.004, 0.0], [-4.002, 4.002, 0.0], [-4.002, 8.004, 0.0], [0.0, 0.0, 0.0], [0.0, 4.002, 0.0], [-10.005, 8.004, 1.308], [-2.001, 8.004, 1.308], [-6.003, 8.004, 1.308], [2.001, 4.002, 1.308], [-2.001, 4.002, 1.308], [-6.003, 10.005, 2.857], [-2.001, 6.003, 2.857], [-6.003, 6.003, 2.857], [2.001, 2.001, 2.857], [-2.001, 2.001, 2.857], [-8.004, 6.003, 4.406], [0.0, 6.003, 4.406], [-4.002, 6.003, 4.406], [-8.004, 10.005, 4.406], [0.0, 2.001, 4.406], [-8.004, 8.004, 5.714], [-4.002, 4.002, 5.714], [-4.002, 8.004, 5.714], [0.0, 0.0, 5.714], [0.0, 4.002, 5.714], [-10.002, 7.978, 7.021], [-2.002, 8.007, 7.021], [-6.001, 7.99, 7.021], [2.002, 3.997, 7.016], [-2.003, 4.019, 7.021], [-9.986, 9.989, 8.547], [-2.024, 2.008, 8.548], [-5.973, 9.98, 8.584], [-2.037, 6.018, 8.584], [-6.007, 5.998, 8.588], [-0.002, 1.991, 10.07], [-7.994, 9.944, 10.111], [-0.015, 6.045, 10.11], [-7.99, 5.956, 10.167], [-4.024, 6.032, 10.166], [-11.977, 7.975, 11.339], [-0.028, 4.012, 11.337], [-7.958, 7.948, 11.462], [-4.053, 4.04, 11.46], [-4.005, 7.994, 11.553], [2.0, 3.982, 12.601], [-10.024, 7.95, 12.702], [-1.984, 4.021, 12.695], [-6.028, 8.027, 12.871], [-1.98, 7.953, 12.87], [2.026, 2.009, 14.149], [-2.031, 1.956, 14.14], [-6.265, 10.122, 14.479], [-1.75, 5.855, 14.469], [-6.02, 5.992, 14.482], [0.491, 5.372, 16.282], [-8.517, 10.626, 16.299], [-3.854, 5.823, 16.307], [-8.172, 6.163, 16.326], [-10.832, 8.84, 16.416], [-1.207, 3.168, 16.401], [-1.8, 7.8, 16.449], [-6.232, 8.194, 16.468], [-1.118, 0.925, 17.749], [1.075, 3.084, 17.754], [-6.397, 10.518, 17.839], [-1.629, 5.484, 17.817], [-8.528, 8.424, 17.852], [-3.507, 3.57, 17.831], [-6.003, 5.988, 17.917], [-4.005, 7.985, 17.942], [-8.735, 10.734, 19.219], [0.69, 5.283, 19.222], [-10.802, 8.785, 19.259], [-1.247, 3.23, 19.256], [-8.24, 6.232, 19.342], [-3.766, 5.742, 19.35], [-6.266, 8.253, 19.351], [-1.738, 7.721, 19.352], [-3.479, 3.483, 20.761], [-5.993, 5.972, 20.811], [-8.546, 8.513, 20.745], [0.992, 3.038, 20.695], [-1.509, 5.463, 20.765], [-3.989, 7.978, 20.807], [-6.52, 10.527, 20.749], [-1.064, 0.998, 20.695], [0.726, 5.257, 22.207], [-1.717, 7.702, 22.254], [-8.264, 6.249, 22.208], [-10.813, 8.794, 22.161], [-1.249, 3.23, 22.21], [-3.735, 5.72, 22.265], [-6.264, 8.249, 22.207], [-8.792, 10.778, 22.152], [-3.468, 3.497, 23.72], [-6.0, 5.967, 23.672], [-8.541, 8.518, 23.604], [0.979, 3.027, 23.658], [-1.508, 5.444, 23.72], [-3.986, 7.992, 23.668], [-6.535, 10.524, 23.609], [-1.044, 0.996, 23.654]]}, "structure_relaxed_in_r2scan": {"lattice_angstrom": [[4.002, 4.002, 0.0], [-12.006, 8.004, 0.0], [-2.516, 2.496, 44.385]], "species": ["Au", "Au", "Au", "Au", "Au", "Au", "Au", "Au", "Cu", "Cu", "Cu", "Cu", "Cu", "Cu", "Cu", "Cu", "Au", "Au", "Au", "Au", "Au", "Au", "Au", "Au", "In", "In", "In", "In", "In", "P", "P", "P", "P", "P", "Ga", "Ga", "Ga", "Ga", "Ga", "P", "P", "P", "P", "P", "In", "In", "In", "In", "In", "P", "P", "P", "P", "P", "Ga", "Ga", "Ga", "Ga", "Ga", "P", "P", "P", "P", "P", "In", "In", "In", "In", "In", "P", "P", "P", "P", "P", "Ga", "Ga", "Ga", "Ga", "Ga", "P", "P", "P", "P", "P", "In", "In", "In", "In", "In", "P", "P", "P", "P", "P", "Ga", "Ga", "Ga", "Ga", "Ga", "P", "P", "P", "P", "P", "In", "In", "In", "In", "In", "P", "P", "P", "P", "P", "Ga", "Ga", "Ga", "Ga", "Ga", "P", "P", "P", "P", "P", "In", "In", "In", "In", "In", "Au", "Au", "Au", "Au", "Au", "Au", "Au", "Au", "Cu", "Cu", "Cu", "Cu", "Cu", "Cu", "Cu", "Cu", "Au", "Au", "Au", "Au", "Au", "Au", "Au", "Au", "Cu", "Cu", "Cu", "Cu", "Cu", "Cu", "Cu", "Cu", "Au", "Au", "Au", "Au", "Au", "Au", "Au", "Au", "Cu", "Cu", "Cu", "Cu", "Cu", "Cu", "Cu", "Cu"], "cartesian_positions_angstrom": [[-3.73, 5.744, -19.353], [-8.269, 6.277, -19.348], [-1.757, 7.78, -19.339], [-6.252, 8.26, -19.346], [0.793, 5.221, -19.265], [-8.762, 10.773, -19.252], [-1.258, 3.282, -19.222], [-10.716, 8.717, -19.224], [-4.005, 8.01, -17.947], [-5.997, 6.017, -17.937], [-3.571, 3.496, -17.846], [-8.417, 8.516, -17.819], [-1.476, 5.621, -17.85], [-6.508, 10.398, -17.812], [-0.914, 1.092, -17.74], [0.938, 2.912, -17.733], [-3.808, 5.802, -16.485], [-8.174, 6.204, -16.472], [0.81, 5.236, -16.423], [-8.793, 10.792, -16.402], [-1.836, 7.856, -16.336], [-6.158, 8.161, -16.326], [-10.639, 8.545, -16.304], [-1.36, 3.497, -16.307], [-5.994, 5.999, -14.488], [-6.126, 10.261, -14.492], [-1.876, 5.773, -14.488], [-1.978, 2.033, -14.157], [1.979, 1.991, -14.145], [-8.033, 6.032, -12.869], [-3.966, 5.989, -12.863], [-7.953, 10.024, -12.7], [-0.046, 6.005, -12.7], [-0.003, 2.012, -12.607], [-4.002, 8.012, -11.551], [-7.955, 7.962, -11.464], [-4.047, 4.059, -11.459], [-7.982, 11.986, -11.351], [-0.02, 4.044, -11.35], [-2.039, 8.027, -10.162], [-5.965, 7.993, -10.163], [-9.952, 7.999, -10.115], [-2.05, 4.02, -10.112], [2.002, 4.008, -10.079], [-6.003, 6.008, -8.59], [-2.022, 6.038, -8.586], [-5.983, 9.983, -8.588], [-2.011, 2.025, -8.553], [-9.994, 9.992, -8.554], [-7.996, 6.003, -7.022], [-0.019, 6.007, -7.022], [-4.011, 6.005, -7.022], [-7.984, 10.003, -7.023], [0.001, 2.002, -7.018], [-8.004, 8.004, -5.714], [-4.002, 4.002, -5.714], [-4.002, 8.004, -5.714], [0.0, 0.0, -5.714], [0.0, 4.002, -5.714], [-10.005, 8.004, -4.406], [-2.001, 8.004, -4.406], [-6.003, 8.004, -4.406], [2.001, 4.002, -4.406], [-2.001, 4.002, -4.406], [-6.003, 10.005, -2.857], [-2.001, 6.003, -2.857], [-6.003, 6.003, -2.857], [2.001, 2.001, -2.857], [-2.001, 2.001, -2.857], [-8.004, 6.003, -1.308], [0.0, 6.003, -1.308], [-4.002, 6.003, -1.308], [-8.004, 10.005, -1.308], [0.0, 2.001, -1.308], [-8.004, 8.004, 0.0], [-4.002, 4.002, 0.0], [-4.002, 8.004, 0.0], [0.0, 0.0, 0.0], [0.0, 4.002, 0.0], [-10.005, 8.004, 1.308], [-2.001, 8.004, 1.308], [-6.003, 8.004, 1.308], [2.001, 4.002, 1.308], [-2.001, 4.002, 1.308], [-6.003, 10.005, 2.857], [-2.001, 6.003, 2.857], [-6.003, 6.003, 2.857], [2.001, 2.001, 2.857], [-2.001, 2.001, 2.857], [-8.004, 6.003, 4.406], [0.0, 6.003, 4.406], [-4.002, 6.003, 4.406], [-8.004, 10.005, 4.406], [0.0, 2.001, 4.406], [-8.004, 8.004, 5.714], [-4.002, 4.002, 5.714], [-4.002, 8.004, 5.714], [0.0, 0.0, 5.714], [0.0, 4.002, 5.714], [-10.003, 7.981, 7.023], [-2.002, 8.008, 7.023], [-6.002, 7.992, 7.022], [2.0, 3.998, 7.019], [-2.004, 4.018, 7.024], [-9.992, 9.99, 8.555], [-2.023, 2.008, 8.555], [-5.978, 9.981, 8.588], [-2.032, 6.019, 8.589], [-6.006, 5.999, 8.591], [-0.005, 1.992, 10.081], [-7.997, 9.945, 10.113], [-0.015, 6.047, 10.117], [-7.99, 5.957, 10.163], [-4.022, 6.033, 10.164], [-11.979, 7.972, 11.352], [-0.037, 4.015, 11.354], [-7.959, 7.948, 11.463], [-4.056, 4.042, 11.466], [-4.006, 7.996, 11.555], [1.996, 3.984, 12.611], [-10.019, 7.941, 12.703], [-1.998, 4.041, 12.706], [-6.031, 8.028, 12.87], [-1.985, 7.963, 12.872], [2.018, 2.004, 14.156], [-1.998, 1.961, 14.149], [-6.259, 10.118, 14.495], [-1.738, 5.868, 14.496], [-6.013, 5.999, 14.492], [0.533, 5.347, 16.302], [-8.536, 10.635, 16.311], [-3.855, 5.83, 16.33], [-8.169, 6.152, 16.341], [-10.795, 8.793, 16.416], [-1.226, 3.198, 16.404], [-1.815, 7.821, 16.465], [-6.219, 8.175, 16.477], [-1.105, 0.925, 17.735], [1.074, 3.071, 17.75], [-6.402, 10.515, 17.845], [-1.618, 5.483, 17.81], [-8.528, 8.422, 17.84], [-3.505, 3.572, 17.815], [-6.001, 5.991, 17.942], [-4.009, 7.986, 17.946], [-8.735, 10.736, 19.226], [0.699, 5.284, 19.226], [-10.8, 8.784, 19.263], [-1.244, 3.23, 19.255], [-8.244, 6.236, 19.344], [-3.757, 5.737, 19.352], [-6.275, 8.262, 19.345], [-1.735, 7.718, 19.345], [-3.478, 3.48, 20.751], [-5.988, 5.975, 20.799], [-8.547, 8.518, 20.732], [0.989, 3.036, 20.682], [-1.498, 5.465, 20.751], [-3.99, 7.978, 20.794], [-6.519, 10.53, 20.751], [-1.054, 1.003, 20.678], [0.737, 5.251, 22.199], [-1.718, 7.708, 22.233], [-8.258, 6.255, 22.2], [-10.807, 8.793, 22.158], [-1.254, 3.24, 22.201], [-3.723, 5.714, 22.257], [-6.26, 8.248, 22.19], [-8.801, 10.79, 22.143], [-3.472, 3.494, 23.71], [-5.994, 5.967, 23.647], [-8.53, 8.529, 23.587], [0.974, 3.029, 23.643], [-1.497, 5.456, 23.707], [-3.979, 7.996, 23.643], [-6.536, 10.52, 23.586], [-1.037, 1.008, 23.643]]}}, {"contact_face": "(001)", "contact_strains_percent": [3.3, 3.3], "area_angstrom2": 80.1, "formula": "Au45Cu36Ga25In30P50", "electron_barrier_eV": 0.92, "hole_barrier_eV": 0.82, "interface_energy_J_per_m2": 0.78, "k_mesh": [4, 4, 1], "largest_force_eV_per_angstrom": 0.033, "relaxation_settled": true, "thickest_mixed_layer_angstrom": 0.0, "contact_atoms": 81, "contact_atoms_over_3.6_angstrom_from_the_semiconductors": 63, "structure_from_the_learned_potential": {"lattice_angstrom": [[4.002, 8.004, 0.0], [-8.004, 4.002, 0.0], [4.677, 0.662, 46.1]], "species": ["Au", "Au", "Au", "Au", "Au", "Au", "Au", "Au", "Au", "Cu", "Cu", "Cu", "Cu", "Cu", "Cu", "Cu", "Cu", "Cu", "Au", "Au", "Au", "Au", "Au", "Au", "Au", "Au", "Au", "In", "In", "In", "In", "In", "P", "P", "P", "P", "P", "Ga", "Ga", "Ga", "Ga", "Ga", "P", "P", "P", "P", "P", "In", "In", "In", "In", "In", "P", "P", "P", "P", "P", "Ga", "Ga", "Ga", "Ga", "Ga", "P", "P", "P", "P", "P", "In", "In", "In", "In", "In", "P", "P", "P", "P", "P", "Ga", "Ga", "Ga", "Ga", "Ga", "P", "P", "P", "P", "P", "In", "In", "In", "In", "In", "P", "P", "P", "P", "P", "Ga", "Ga", "Ga", "Ga", "Ga", "P", "P", "P", "P", "P", "In", "In", "In", "In", "In", "P", "P", "P", "P", "P", "Ga", "Ga", "Ga", "Ga", "Ga", "P", "P", "P", "P", "P", "In", "In", "In", "In", "In", "Au", "Au", "Au", "Au", "Au", "Au", "Au", "Au", "Au", "Cu", "Cu", "Cu", "Cu", "Cu", "Cu", "Cu", "Cu", "Cu", "Au", "Au", "Au", "Au", "Au", "Au", "Au", "Au", "Au", "Cu", "Cu", "Cu", "Cu", "Cu", "Cu", "Cu", "Cu", "Cu", "Au", "Au", "Au", "Au", "Au", "Au", "Au", "Au", "Au", "Cu", "Cu", "Cu", "Cu", "Cu", "Cu", "Cu", "Cu", "Cu"], "cartesian_positions_angstrom": [[-2.004, 8.018, -19.815], [-7.343, 4.019, -19.775], [0.673, 6.693, -19.784], [-0.674, 4.008, -19.771], [-4.686, 9.339, -19.787], [-3.344, 5.34, -19.768], [-4.673, 2.688, -19.769], [-1.992, 1.317, -19.746], [-6.019, 6.712, -19.745], [-3.928, 7.389, -18.166], [-0.081, 8.646, -18.164], [-5.416, 4.691, -18.142], [-2.606, 3.335, -18.14], [2.758, 7.288, -18.119], [1.23, 4.743, -18.119], [-2.674, 10.0, -18.121], [-1.34, 6.034, -18.12], [-0.005, 2.012, -18.071], [-6.004, 6.819, -16.619], [-2.009, 1.21, -16.614], [-3.418, 5.339, -16.608], [-4.603, 2.693, -16.605], [-4.629, 9.312, -16.514], [0.619, 6.723, -16.51], [-2.004, 8.017, -16.313], [-7.286, 3.986, -16.279], [-0.729, 4.046, -16.285], [-1.894, 5.99, -14.401], [-2.114, 10.04, -14.398], [1.998, 6.003, -14.28], [-6.058, 5.559, -14.272], [-1.948, 2.482, -14.272], [-3.978, 5.96, -12.82], [-4.029, 2.063, -12.823], [0.009, 6.015, -12.71], [-4.019, 10.014, -12.709], [-0.003, 2.01, -12.687], [0.017, 8.067, -11.467], [-4.014, 7.964, -11.465], [-4.0, 4.011, -11.434], [0.034, 4.005, -11.379], [3.971, 8.021, -11.377], [-1.998, 8.009, -10.168], [-2.0, 4.006, -10.119], [-6.0, 4.009, -10.118], [1.974, 8.018, -10.101], [-5.973, 8.003, -10.102], [-1.996, 6.021, -8.587], [-2.009, 10.0, -8.587], [1.999, 6.01, -8.56], [-2.007, 2.019, -8.555], [-6.001, 5.999, -8.555], [-0.014, 10.003, -7.02], [-3.992, 6.005, -7.02], [-3.999, 10.006, -7.019], [-0.002, 2.001, -7.014], [-0.006, 6.002, -7.019], [-4.002, 4.002, -5.714], [-4.002, 8.004, -5.714], [0.0, 0.0, -5.714], [0.0, 4.002, -5.714], [0.0, 8.004, -5.714], [-6.003, 4.002, -4.406], [2.001, 4.002, -4.406], [2.001, 8.004, -4.406], [-2.001, 4.002, -4.406], [-2.001, 8.004, -4.406], [-2.001, 10.005, -2.857], [-6.003, 6.003, -2.857], [2.001, 6.003, -2.857], [-2.001, 2.001, -2.857], [-2.001, 6.003, -2.857], [0.0, 10.005, -1.308], [-4.002, 6.003, -1.308], [-4.002, 10.005, -1.308], [0.0, 2.001, -1.308], [0.0, 6.003, -1.308], [-4.002, 4.002, 0.0], [-4.002, 8.004, 0.0], [0.0, 0.0, 0.0], [0.0, 4.002, 0.0], [0.0, 8.004, 0.0], [-6.003, 4.002, 1.308], [2.001, 4.002, 1.308], [2.001, 8.004, 1.308], [-2.001, 4.002, 1.308], [-2.001, 8.004, 1.308], [-2.001, 10.005, 2.857], [-6.003, 6.003, 2.857], [2.001, 6.003, 2.857], [-2.001, 2.001, 2.857], [-2.001, 6.003, 2.857], [0.0, 10.005, 4.406], [-4.002, 6.003, 4.406], [-4.002, 10.005, 4.406], [0.0, 2.001, 4.406], [0.0, 6.003, 4.406], [-4.002, 4.002, 5.714], [-4.002, 8.004, 5.714], [0.0, 0.0, 5.714], [0.0, 4.002, 5.714], [0.0, 8.004, 5.714], [-6.0, 3.985, 7.021], [2.002, 3.996, 7.014], [2.0, 8.01, 7.021], [-1.999, 3.993, 7.019], [-2.001, 8.004, 7.019], [2.011, 6.002, 8.555], [-6.018, 5.994, 8.556], [-2.003, 5.999, 8.559], [-1.992, 9.995, 8.588], [-2.014, 2.003, 8.587], [0.006, 6.022, 10.101], [-4.012, 5.966, 10.1], [-0.002, 1.991, 10.121], [-4.006, 9.996, 10.12], [-0.001, 9.998, 10.169], [0.009, 4.027, 11.38], [-4.01, 7.961, 11.379], [4.002, 7.994, 11.437], [0.05, 7.981, 11.465], [-4.054, 4.01, 11.467], [-6.002, 7.98, 12.69], [-1.999, 7.976, 12.709], [-2.002, 4.002, 12.709], [2.051, 8.014, 12.821], [-6.056, 3.962, 12.823], [2.464, 5.93, 14.268], [-1.996, 5.989, 14.281], [-6.489, 6.036, 14.28], [-1.977, 2.099, 14.398], [-2.028, 9.878, 14.401], [-3.968, 8.73, 16.284], [-0.034, 3.292, 16.291], [-4.002, 2.004, 16.314], [-1.295, 7.384, 16.511], [-2.71, 4.632, 16.52], [-6.676, 3.416, 16.601], [-5.201, 6.003, 16.615], [2.686, 8.603, 16.608], [1.203, 6.012, 16.616], [2.006, 4.006, 18.072], [-1.984, 9.345, 18.12], [-2.023, 2.67, 18.122], [-0.724, 5.246, 18.118], [-3.277, 6.777, 18.122], [-4.673, 10.608, 18.14], [0.682, 1.407, 18.143], [0.633, 8.086, 18.162], [-4.633, 3.927, 18.169], [1.31, 5.998, 19.744], [-5.306, 6.02, 19.751], [-1.324, 0.67, 19.772], [-1.319, 7.334, 19.783], [-6.677, 3.344, 19.777], [-2.678, 4.686, 19.784], [0.007, 3.339, 19.772], [-4.007, 8.682, 19.778], [-3.999, 2.003, 19.82], [0.687, 7.991, 21.422], [3.316, 6.672, 21.408], [-2.01, 9.343, 21.415], [-0.666, 5.34, 21.418], [1.999, 4.007, 21.407], [-3.328, 6.682, 21.416], [-1.986, 2.676, 21.413], [0.682, 1.352, 21.408], [-4.682, 4.018, 21.42], [-3.996, 2.004, 23.043], [-1.324, 0.676, 23.055], [-6.679, 3.344, 23.046], [-1.333, 7.346, 23.052], [1.336, 5.996, 23.058], [-4.005, 8.676, 23.05], [-2.666, 4.676, 23.048], [0.004, 3.35, 23.058], [-5.328, 6.016, 23.05], [0.661, 7.996, 24.681], [3.336, 6.666, 24.691], [-2.004, 9.349, 24.678], [-0.674, 5.36, 24.699], [2.009, 3.991, 24.703], [-3.33, 6.678, 24.692], [-2.002, 2.684, 24.687], [0.686, 1.357, 24.684], [-4.667, 4.005, 24.675]]}, "structure_relaxed_in_r2scan": {"lattice_angstrom": [[4.002, 8.004, 0.0], [-8.004, 4.002, 0.0], [4.686, 0.668, 46.109]], "species": ["Au", "Au", "Au", "Au", "Au", "Au", "Au", "Au", "Au", "Cu", "Cu", "Cu", "Cu", "Cu", "Cu", "Cu", "Cu", "Cu", "Au", "Au", "Au", "Au", "Au", "Au", "Au", "Au", "Au", "In", "In", "In", "In", "In", "P", "P", "P", "P", "P", "Ga", "Ga", "Ga", "Ga", "Ga", "P", "P", "P", "P", "P", "In", "In", "In", "In", "In", "P", "P", "P", "P", "P", "Ga", "Ga", "Ga", "Ga", "Ga", "P", "P", "P", "P", "P", "In", "In", "In", "In", "In", "P", "P", "P", "P", "P", "Ga", "Ga", "Ga", "Ga", "Ga", "P", "P", "P", "P", "P", "In", "In", "In", "In", "In", "P", "P", "P", "P", "P", "Ga", "Ga", "Ga", "Ga", "Ga", "P", "P", "P", "P", "P", "In", "In", "In", "In", "In", "P", "P", "P", "P", "P", "Ga", "Ga", "Ga", "Ga", "Ga", "P", "P", "P", "P", "P", "In", "In", "In", "In", "In", "Au", "Au", "Au", "Au", "Au", "Au", "Au", "Au", "Au", "Cu", "Cu", "Cu", "Cu", "Cu", "Cu", "Cu", "Cu", "Cu", "Au", "Au", "Au", "Au", "Au", "Au", "Au", "Au", "Au", "Cu", "Cu", "Cu", "Cu", "Cu", "Cu", "Cu", "Cu", "Cu", "Au", "Au", "Au", "Au", "Au", "Au", "Au", "Au", "Au", "Cu", "Cu", "Cu", "Cu", "Cu", "Cu", "Cu", "Cu", "Cu"], "cartesian_positions_angstrom": [[-2.01, 8.021, -19.825], [-7.34, 4.028, -19.778], [0.686, 6.696, -19.768], [-0.688, 4.005, -19.779], [-4.705, 9.329, -19.784], [-3.342, 5.346, -19.764], [-4.694, 2.676, -19.768], [-1.994, 1.308, -19.749], [-6.019, 6.707, -19.748], [-3.923, 7.394, -18.157], [-0.089, 8.644, -18.16], [-5.415, 4.693, -18.159], [-2.609, 3.325, -18.156], [2.784, 7.297, -18.116], [1.209, 4.719, -18.121], [-2.7, 9.984, -18.125], [-1.329, 6.047, -18.12], [-0.009, 2.019, -18.088], [-6.015, 6.801, -16.602], [-2.005, 1.221, -16.607], [-3.414, 5.333, -16.625], [-4.613, 2.687, -16.621], [-4.658, 9.306, -16.51], [0.649, 6.721, -16.52], [-2.011, 8.018, -16.32], [-7.271, 3.995, -16.306], [-0.742, 4.042, -16.308], [-1.908, 5.987, -14.405], [-2.096, 10.039, -14.397], [1.998, 6.023, -14.266], [-6.044, 5.534, -14.262], [-1.938, 2.494, -14.266], [-3.972, 5.96, -12.802], [-4.019, 2.058, -12.812], [-0.002, 6.012, -12.709], [-4.004, 10.011, -12.708], [0.007, 2.005, -12.683], [0.018, 8.062, -11.469], [-4.016, 7.961, -11.466], [-3.997, 4.006, -11.436], [0.032, 4.001, -11.385], [3.975, 8.016, -11.382], [-1.998, 8.01, -10.168], [-1.997, 4.002, -10.118], [-5.999, 4.009, -10.119], [1.978, 8.013, -10.102], [-5.976, 8.005, -10.102], [-1.994, 6.019, -8.591], [-2.006, 9.998, -8.589], [2.002, 6.007, -8.56], [-2.003, 2.014, -8.559], [-5.999, 5.998, -8.56], [-0.01, 10.004, -7.021], [-3.991, 6.006, -7.022], [-3.996, 10.007, -7.02], [0.001, 2.001, -7.015], [-0.005, 6.003, -7.02], [-4.002, 4.002, -5.714], [-4.002, 8.004, -5.714], [0.0, 0.0, -5.714], [0.0, 4.002, -5.714], [0.0, 8.004, -5.714], [-6.003, 4.002, -4.406], [2.001, 4.002, -4.406], [2.001, 8.004, -4.406], [-2.001, 4.002, -4.406], [-2.001, 8.004, -4.406], [-2.001, 10.005, -2.857], [-6.003, 6.003, -2.857], [2.001, 6.003, -2.857], [-2.001, 2.001, -2.857], [-2.001, 6.003, -2.857], [0.0, 10.005, -1.308], [-4.002, 6.003, -1.308], [-4.002, 10.005, -1.308], [0.0, 2.001, -1.308], [0.0, 6.003, -1.308], [-4.002, 4.002, 0.0], [-4.002, 8.004, 0.0], [0.0, 0.0, 0.0], [0.0, 4.002, 0.0], [0.0, 8.004, 0.0], [-6.003, 4.002, 1.308], [2.001, 4.002, 1.308], [2.001, 8.004, 1.308], [-2.001, 4.002, 1.308], [-2.001, 8.004, 1.308], [-2.001, 10.005, 2.857], [-6.003, 6.003, 2.857], [2.001, 6.003, 2.857], [-2.001, 2.001, 2.857], [-2.001, 6.003, 2.857], [0.0, 10.005, 4.406], [-4.002, 6.003, 4.406], [-4.002, 10.005, 4.406], [0.0, 2.001, 4.406], [0.0, 6.003, 4.406], [-4.002, 4.002, 5.714], [-4.002, 8.004, 5.714], [0.0, 0.0, 5.714], [0.0, 4.002, 5.714], [0.0, 8.004, 5.714], [-6.001, 3.986, 7.022], [2.001, 3.997, 7.015], [1.998, 8.012, 7.022], [-2.001, 3.994, 7.02], [-2.002, 8.006, 7.021], [2.009, 6.001, 8.559], [-6.015, 5.994, 8.559], [-2.003, 5.998, 8.562], [-1.992, 9.995, 8.592], [-2.014, 2.003, 8.591], [0.004, 6.019, 10.102], [-4.009, 5.969, 10.103], [0.001, 1.993, 10.119], [-4.009, 9.996, 10.12], [-0.002, 9.999, 10.169], [0.006, 4.022, 11.384], [-4.012, 7.964, 11.385], [4.0, 7.996, 11.437], [0.049, 7.979, 11.465], [-4.054, 4.01, 11.472], [-6.007, 7.99, 12.688], [-2.002, 7.99, 12.705], [-2.0, 3.997, 12.711], [2.048, 8.019, 12.804], [-6.057, 3.967, 12.812], [2.473, 5.943, 14.262], [-2.018, 5.998, 14.274], [-6.491, 6.041, 14.275], [-2.0, 2.088, 14.397], [-2.043, 9.891, 14.4], [-3.982, 8.747, 16.305], [-0.03, 3.267, 16.322], [-4.012, 2.008, 16.314], [-1.29, 7.364, 16.512], [-2.716, 4.654, 16.517], [-6.664, 3.407, 16.619], [-5.209, 6.005, 16.61], [2.69, 8.61, 16.612], [1.217, 6.01, 16.608], [2.008, 4.003, 18.082], [-1.973, 9.327, 18.125], [-2.042, 2.686, 18.123], [-0.713, 5.23, 18.116], [-3.288, 6.803, 18.121], [-4.676, 10.617, 18.152], [0.687, 1.403, 18.154], [0.634, 8.098, 18.153], [-4.622, 3.918, 18.172], [1.314, 5.999, 19.739], [-5.305, 6.018, 19.752], [-1.327, 0.681, 19.766], [-1.307, 7.325, 19.776], [-6.669, 3.334, 19.765], [-2.68, 4.703, 19.777], [0.007, 3.331, 19.766], [-4.018, 8.697, 19.782], [-4.003, 1.996, 19.834], [0.701, 7.983, 21.421], [3.313, 6.682, 21.413], [-2.022, 9.336, 21.416], [-0.659, 5.326, 21.411], [1.997, 4.008, 21.412], [-3.328, 6.7, 21.412], [-1.978, 2.686, 21.419], [0.682, 1.349, 21.398], [-4.679, 4.021, 21.419], [-4.001, 1.997, 23.035], [-1.315, 0.677, 23.069], [-6.675, 3.352, 23.052], [-1.321, 7.344, 23.042], [1.336, 5.996, 23.076], [-4.009, 8.681, 23.055], [-2.664, 4.685, 23.049], [0.006, 3.348, 23.061], [-5.328, 6.011, 23.049], [0.666, 8.004, 24.69], [3.354, 6.667, 24.704], [-2.013, 9.352, 24.682], [-0.668, 5.36, 24.709], [2.006, 3.988, 24.718], [-3.329, 6.685, 24.688], [-2.017, 2.692, 24.684], [0.696, 1.358, 24.695], [-4.65, 4.002, 24.683]]}}], "notes_on_the_results": {"notes": ["the chemical potentials given are in the middle of the range that the two crystals allow; the search could add or remove atoms at those, as if from a reservoir, and the interface energy includes what that gained; had the two crystals been their only source, with pure elements left over, the same cells would give about 1.2 J/m², or less if those elements reacted in turn"]}, "run_times": ["structure search with the learned potential PET-MAD, 7 runs (111 to 195 atoms): 416 to 1,144 s each on 16 vCPUs (AMD EPYC).", "r²SCAN relaxation in our DFT code, 4 runs (156 to 195 atoms): 155 to 941 s each on 16 vCPUs (Intel Xeon).", "r²SCAN single point in our DFT code (156 atoms): 607 s on 60 vCPUs (AMD EPYC).", "r²SCAN single point in our DFT code, 3 runs (177 to 195 atoms): 157 to 439 s each on 60 vCPUs (AMD EPYC)."]}